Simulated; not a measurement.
{"formula": "TiCoPdGa", "space_group": "F-43m", "property": "altermagnetism and spin splitting", "method": {"name": "r²SCAN", "program": "dft", "known_error": "Its classing of a given order agreed with a second analysis for all 137 antiferromagnets in our tests, so it is as sure as the calculated order and structure."}, "notes": ["These values belong to the calculated collinear order, which may well not be the real one, and another order would have others.", "The remaining notes are on the crystal's structure and ground state.", "r²SCAN puts the magnetic metals Cr, Fe and Co too low in energy beside many of their compounds, so one that has been made can seem unstable, most of all where that element is among its competing phases."], "caution": "The crystal's structure or ground state is in some doubt; see the notes after the results.", "structure": {"cell": {"a": 6.053}, "sites": [["Ti", "4a", 0, 0, 0], ["Co", "4c", 0.25, 0.25, 0.25], ["Pd", "4d", 0.75, 0.75, 0.75], ["Ga", "4b", 0.5, 0.5, 0.5]], "relaxed_in": "r²SCAN", "starting_structure": "a calculated one from the Alexandria database"}, "values": {"is_altermagnet": false, "largest_spin_moment_within_a_sphere_μB": 1.67}, "ground_state": {"method": "r²SCAN", "program": "dft", "energy_above_hull_meV_per_atom": 37, "magnetic_order": "antiferromagnetic"}, "notes_on_the_results": {"notes": ["In the calculated order, spins are opposed in 2/3 of the Co–Co pairs at 4.28 Å and in none at 6.04 Å. The real crystal's pattern can be another.", "It isn't an altermagnet, since a translation takes one spin's atoms to the other's, which makes the two spins' bands the same at every k-point. None of the orders that were searched is one.", "The remaining notes are on the crystal's structure and ground state.", "The crystal's relaxation moved far from the starting structure.", "The crystal's relaxation began in space group I-4m2 with 4 atoms in the primitive cell, and ended within 0.03 Å of the higher symmetry of space group F-43m.", "Only some starts reach its moments, and DFT often gives such a metal moments that the real one lacks, so this one's may not be real.", "In its magnetic order, a distortion strains the crystal by up to 0.3%, which is averaged out in the structure that is given."]}}